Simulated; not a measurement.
{"material": "amorphous SiO₂/largely crystalline HfO₂ with an oxide layer of 75% Ge and 25% Y", "family": "dipole layers between amorphous silica and largely crystalline hafnia", "design": {"dopant": "Ge", "codopant": "Y", "share": 25}, "added_cations_1e14_per_cm2": {"Ge": 5.44, "Y": 1.81}, "method": "Learned potentials made this structure. NEP89 quenched the two films, and PET-MAD relaxed them, and then, with every mass set to 25 u, melted the middle of the stack at 5000 K, held it at 3200 K for 4.5 ps, cooled it to 1400 K in 9 ps and then to 100 K, and relaxed it. r²SCAN at 500 eV (PAW, Γ point, dipole correction) then relaxed it for up to 12 steps, towards 0.12 eV/Å. Atoms tagged 0 stayed where the potentials put them, and those tagged 2 moved as one body. The undoped stacks' and crystalline oxides' values were calculated beforehand in the DFT code, with the same PAW files. A threshold shift is the vacuum step of a blank, which is the same stack with a layer of HfO₂, less this stack's.", "check_against_measurements": "This method missed its check: for six elements, differences between mean shifts were 0.32 V off, where 0.25 was allowed and predicting no change gives 0.44. That supports a large change's direction, and not its size. The other quantities are unchecked. No measured shift was compared for Ge. Measured with Y alone, in other stacks: −0.14 V for 0.1 nm of its oxide, and −0.22 V for 0.7 nm (Zheng et al., IEEE Transactions on Electron Devices, 2022).", "limits": "There is no silicon channel, gate metal or fixed charge, and the layer was put at the interface by hand. The potentials have no explicit long-range electrostatics. PET-MAD's energies favour large dipoles more than r²SCAN's do, so it probably exaggerates differences between layers. The slab's free faces can set its gap. The melt's height is fixed by an assumed volume for each oxide, which the added thickness mostly repeats.", "note": "This is one small glass. Its step scatters from glass to glass by 0.6 to 1.2 V, depending on the layer, so only the mean of many is a prediction. A state's shares are as the DFT code divides it among the atoms, and another division would give other shares.", "zero_of_the_shifts": "The blank only adds HfO₂ to HfO₂, which should shift nothing, yet its vacuum step lies 0.26 ± 0.05 V from that of the stack with no layer, for an unknown cause. So the zero of these shifts is unsure by about that much, and those from the blank were mostly more negative than the measured ones. This layer's mean shift is negative from the blank and positive from the stack with no layer, so the calculation doesn't show which way it moves a threshold.", "threshold_shift_of_all_cells_V": {"mean": -0.084, "standard_error": 0.071, "cells": 126, "mean_from_the_stack_with_no_layer": 0.177}, "r2SCAN": {"vacuum_step_hafnia_less_silica_eV": -2.848, "slab_gap_eV": 3.309, "highest_filled_state_shares": {"Si": 0.03, "O": 0.96, "Hf": 0.01, "Ge": 0.0, "Y": 0.0}, "lowest_empty_state_shares": {"Si": 0.0, "O": 0.44, "Hf": 0.49, "Ge": 0.07, "Y": 0.0}, "threshold_shift_V": 1.475, "largest_force_left_eV_per_angstrom": 0.088, "dopants": {"Ge": {"effective_coordination_number": 4.17, "oxygen_bond_angstrom": 1.782, "share_of_its_oxygens_on_Si": 0.21, "share_of_its_oxygens_on_Hf": 0.53}, "Y": {"effective_coordination_number": 4.1, "oxygen_bond_angstrom": 2.2, "share_of_its_oxygens_on_Si": 0.62, "share_of_its_oxygens_on_Hf": 0.5}}, "Si_O_Si_bridges": 41, "oxygens_on_one_Si": 14, "O_O_bonds": 0}, "structure_from_the_learned_potentials": {"cell_angstrom": [10.5, 10.5, 29.0], "elements": "Si Si Si O Si O Si O O O O Si Si Si Si O O Si O Si Si O O Si O Si O O Si O O Si O Si O Si Si O Si Si Si O O O O O O O O Si O O O O Si O O O O O O O O O O O O O O O O O O Hf Hf O O O O O O O O O Hf O O O O O O O O Hf O O O Hf O Hf O O Hf O Hf Hf Hf O O O Hf O O Hf Hf O O Hf O O Hf Hf O O O Hf Hf O O Hf Hf O Hf O O O O Hf Hf O O Hf O O O O Ge O O O O O O Ge O O O Ge Ge Ge O O Y Ge O O Y", "tags": "10111100011101110101110110100110100001000111000001010100100100000101011121111211211122212221211122121122112222222211222211212111121121211212122111111111111111111111111", "positions_angstrom": [[1.338, 3.043, 15.604], [4.583, 10.281, 6.14], [4.516, 6.335, 10.455], [9.444, 1.844, 12.169], [5.644, 7.858, 12.596], [8.995, 6.317, 10.285], [7.96, 3.932, 8.526], [3.571, 0.845, 5.382], [2.392, 4.998, 7.644], [7.052, 7.122, 12.303], [5.715, 7.03, 9.609], [7.44, 5.829, 13.231], [2.43, 1.911, 5.899], [2.283, 0.746, 11.41], [4.345, 3.344, 10.302], [2.903, 0.832, 9.885], [4.439, 0.126, 7.743], [1.737, 3.743, 11.544], [9.932, 1.533, 7.398], [9.245, 4.895, 11.043], [8.58, 0.718, 11.329], [1.102, 10.198, 11.59], [4.771, 2.489, 8.921], [0.014, 9.026, 11.714], [5.023, 4.798, 10.404], [3.667, 1.329, 8.545], [3.081, 6.545, 9.766], [2.744, 3.464, 5.471], [8.448, 7.494, 6.697], [4.225, 7.389, 17.813], [6.145, 1.623, 16.677], [3.612, 7.319, 6.427], [2.359, 4.625, 12.796], [7.721, 10.218, 5.958], [0.664, 5.128, 5.778], [2.115, 6.365, 8.476], [6.062, 6.389, 8.166], [8.344, 3.89, 10.125], [2.249, 4.91, 6.019], [8.604, 1.15, 8.252], [9.87, 1.815, 5.795], [2.744, 3.726, 10.262], [0.994, 4.538, 16.242], [9.057, 9.763, 11.913], [9.361, 3.34, 5.457], [0.924, 1.578, 5.33], [7.606, 2.42, 8.067], [9.434, 7.773, 7.975], [8.337, 8.736, 5.656], [9.967, 7.228, 9.378], [4.711, 6.505, 7.305], [3.455, 0.305, 12.377], [7.852, 10.403, 7.571], [5.514, 7.815, 14.274], [9.651, 4.77, 6.201], [9.295, 4.494, 7.773], [0.649, 6.215, 9.018], [6.132, 10.405, 5.613], [3.072, 6.178, 5.371], [7.787, 6.524, 14.683], [4.128, 8.732, 5.841], [7.008, 7.414, 7.391], [8.808, 6.131, 5.866], [6.715, 4.896, 8.155], [2.352, 7.602, 7.437], [0.378, 7.857, 12.769], [8.712, 0.802, 5.215], [0.009, 8.469, 10.192], [2.51, 1.845, 7.526], [9.014, 0.841, 9.766], [8.132, 2.112, 14.627], [0.298, 4.425, 11.186], [8.587, 1.563, 23.712], [3.311, 6.892, 19.576], [8.545, 10.373, 19.649], [1.613, 6.443, 18.66], [1.497, 3.673, 19.007], [8.557, 3.314, 21.757], [9.412, 5.059, 20.0], [6.954, 9.969, 14.75], [0.903, 8.549, 23.785], [7.372, 8.844, 19.04], [7.339, 1.362, 19.475], [4.074, 5.041, 19.998], [4.712, 5.051, 22.241], [8.591, 8.555, 23.721], [8.554, 10.302, 21.765], [4.146, 2.834, 17.743], [5.832, 3.304, 21.945], [3.342, 1.556, 23.723], [8.56, 6.813, 21.756], [4.58, 1.562, 20.191], [0.587, 6.807, 21.956], [8.223, 3.126, 19.611], [9.568, 3.254, 18.087], [9.677, 6.794, 18.034], [3.343, 8.546, 23.712], [7.301, 6.804, 23.338], [2.215, 8.768, 19.531], [9.967, 5.059, 22.243], [0.84, 9.083, 16.619], [8.74, 0.425, 16.77], [7.296, 3.309, 23.338], [3.308, 6.785, 21.763], [4.049, 1.164, 16.002], [3.618, 10.356, 19.537], [9.967, 8.554, 22.254], [3.302, 10.308, 21.767], [3.303, 3.295, 21.758], [3.341, 5.042, 23.718], [9.968, 1.557, 22.25], [0.901, 1.557, 23.78], [0.898, 5.057, 23.775], [7.299, 10.306, 23.346], [8.441, 6.857, 19.637], [5.146, 1.667, 14.33], [0.58, 3.307, 21.959], [2.052, 10.302, 23.355], [6.152, 8.552, 23.769], [0.581, 10.304, 21.972], [3.38, 3.129, 19.587], [0.25, 4.975, 18.089], [6.146, 5.055, 23.767], [5.425, 4.338, 15.805], [8.588, 5.063, 23.708], [0.573, 8.375, 18.462], [5.354, 0.759, 12.54], [8.979, 8.41, 15.711], [4.136, 10.442, 17.694], [2.051, 6.798, 23.348], [4.09, 8.11, 15.739], [4.779, 8.511, 19.986], [4.711, 1.556, 22.247], [9.725, 8.435, 20.131], [6.149, 1.562, 23.77], [3.634, 9.922, 15.22], [10.311, 0.214, 14.426], [4.719, 8.55, 22.245], [0.508, 1.753, 18.525], [5.827, 10.306, 21.961], [7.044, 1.058, 11.527], [2.051, 3.303, 23.346], [5.833, 6.801, 21.947], [6.608, 6.456, 19.053], [1.074, 1.806, 16.628], [9.752, 1.679, 20.187], [9.697, 1.772, 13.864], [0.319, 3.025, 14.329], [8.809, 5.145, 12.604], [2.187, 1.292, 19.456], [10.31, 10.317, 18.61], [6.183, 8.182, 16.646], [5.664, 9.347, 12.132], [5.907, 7.939, 18.433], [6.256, 4.788, 13.215], [6.791, 3.854, 18.459], [1.644, 2.171, 11.899], [5.747, 3.408, 17.169], [9.936, 9.847, 15.893], [7.418, 0.909, 15.665], [2.768, 6.947, 14.98], [2.885, 2.755, 15.192], [4.51, 3.837, 13.809], [7.296, 8.173, 15.206], [4.434, 6.966, 11.947], [4.698, 2.608, 11.71], [1.158, 6.219, 13.838]]}, "structure_after_r2SCAN": {"cell_angstrom": [10.5, 10.5, 29.0], "elements": "Si Si Si O Si O Si O O O O Si Si Si Si O O Si O Si Si O O Si O Si O O Si O O Si O Si O Si Si O Si Si Si O O O O O O O O Si O O O O Si O O O O O O O O O O O O O O O O O O Hf Hf O O O O O O O O O Hf O O O O O O O O Hf O O O Hf O Hf O O Hf O Hf Hf Hf O O O Hf O O Hf Hf O O Hf O O Hf Hf O O O Hf Hf O O Hf Hf O Hf O O O O Hf Hf O O Hf O O O O Ge O O O O O O Ge O O O Ge Ge Ge O O Y Ge O O Y", "tags": "10111100011101110101110110100110100001000111000001010100100100000101011121111211211122212221211122121122112222222211222211212111121121211212122111111111111111111111111", "positions_angstrom": [[1.326, 2.992, 15.553], [4.583, 10.281, 6.14], [4.514, 6.313, 10.441], [9.429, 1.855, 12.144], [5.625, 7.843, 12.547], [8.997, 6.317, 10.295], [7.96, 3.932, 8.526], [3.571, 0.845, 5.382], [2.392, 4.998, 7.644], [7.049, 7.115, 12.321], [5.718, 7.017, 9.618], [7.404, 5.786, 13.22], [2.43, 1.911, 5.899], [2.266, 0.74, 11.401], [4.328, 3.331, 10.286], [2.914, 0.824, 9.89], [4.439, 0.126, 7.743], [1.734, 3.731, 11.52], [9.932, 1.533, 7.398], [9.235, 4.893, 11.044], [8.568, 0.72, 11.313], [1.071, 10.21, 11.57], [4.771, 2.489, 8.921], [-0.015, 9.042, 11.692], [5.012, 4.777, 10.408], [3.667, 1.329, 8.545], [3.079, 6.534, 9.768], [2.744, 3.464, 5.471], [8.448, 7.494, 6.697], [4.169, 7.307, 17.738], [6.12, 1.559, 16.632], [3.612, 7.319, 6.427], [2.395, 4.597, 12.762], [7.721, 10.218, 5.958], [0.664, 5.128, 5.778], [2.115, 6.365, 8.476], [6.062, 6.389, 8.166], [8.348, 3.884, 10.127], [2.249, 4.91, 6.019], [8.604, 1.15, 8.252], [9.87, 1.815, 5.795], [2.728, 3.716, 10.234], [1.006, 4.467, 16.229], [9.032, 9.772, 11.929], [9.361, 3.34, 5.457], [0.924, 1.578, 5.33], [7.606, 2.42, 8.067], [9.434, 7.773, 7.975], [8.337, 8.736, 5.656], [9.959, 7.227, 9.374], [4.711, 6.505, 7.305], [3.42, 0.288, 12.385], [7.852, 10.403, 7.571], [5.461, 7.834, 14.221], [9.651, 4.77, 6.201], [9.295, 4.494, 7.773], [0.657, 6.227, 9.046], [6.132, 10.405, 5.613], [3.072, 6.178, 5.371], [7.651, 6.432, 14.71], [4.128, 8.732, 5.841], [7.008, 7.414, 7.391], [8.808, 6.131, 5.866], [6.715, 4.896, 8.155], [2.352, 7.602, 7.437], [0.354, 7.868, 12.74], [8.712, 0.802, 5.215], [-0.029, 8.488, 10.179], [2.51, 1.845, 7.526], [9.015, 0.834, 9.764], [8.144, 2.077, 14.642], [0.299, 4.449, 11.223], [8.503, 1.467, 23.63], [3.261, 6.789, 19.482], [8.5, 10.283, 19.549], [1.556, 6.344, 18.614], [1.428, 3.572, 18.972], [8.473, 3.218, 21.675], [9.358, 4.967, 19.939], [6.897, 9.937, 14.7], [0.818, 8.453, 23.703], [7.32, 8.748, 18.995], [7.301, 1.273, 19.378], [4.026, 4.943, 19.936], [4.627, 4.955, 22.16], [8.506, 8.459, 23.639], [8.47, 10.206, 21.683], [4.106, 2.764, 17.68], [5.747, 3.208, 21.863], [3.257, 1.459, 23.642], [8.476, 6.717, 21.674], [4.522, 1.467, 20.117], [0.503, 6.711, 21.874], [8.177, 3.036, 19.525], [9.517, 3.164, 18.006], [9.623, 6.7, 17.956], [3.258, 8.45, 23.63], [7.217, 6.708, 23.256], [2.18, 8.673, 19.436], [9.883, 4.963, 22.161], [0.774, 8.983, 16.559], [8.707, 0.306, 16.73], [7.211, 3.213, 23.256], [3.224, 6.688, 21.682], [4.016, 1.106, 15.911], [3.579, 10.262, 19.438], [9.883, 8.458, 22.172], [3.217, 10.212, 21.685], [3.218, 3.199, 21.676], [3.256, 4.946, 23.636], [9.884, 1.46, 22.168], [0.816, 1.461, 23.698], [0.814, 4.961, 23.694], [7.214, 10.21, 23.264], [8.382, 6.762, 19.545], [5.136, 1.614, 14.29], [0.495, 3.21, 21.877], [1.968, 10.206, 23.273], [6.068, 8.456, 23.687], [0.496, 10.208, 21.89], [3.319, 3.034, 19.502], [0.2, 4.881, 18.025], [6.062, 4.959, 23.685], [5.371, 4.276, 15.75], [8.504, 4.967, 23.626], [0.522, 8.276, 18.398], [5.33, 0.715, 12.491], [8.94, 8.351, 15.531], [4.127, 10.332, 17.607], [1.966, 6.702, 23.266], [4.035, 8.102, 15.689], [4.73, 8.422, 19.921], [4.626, 1.46, 22.165], [9.669, 8.336, 20.057], [6.064, 1.466, 23.689], [3.538, 9.89, 15.143], [10.333, 0.206, 14.389], [4.634, 8.454, 22.163], [0.46, 1.664, 18.444], [5.742, 10.209, 21.879], [7.036, 1.054, 11.528], [1.967, 3.206, 23.264], [5.749, 6.705, 21.865], [6.551, 6.373, 18.955], [1.052, 1.743, 16.564], [9.696, 1.591, 20.111], [9.684, 1.753, 13.831], [0.295, 3.013, 14.296], [8.791, 5.133, 12.606], [2.157, 1.192, 19.334], [10.289, 10.223, 18.565], [6.136, 8.158, 16.593], [5.621, 9.312, 12.023], [5.85, 7.864, 18.357], [6.231, 4.739, 13.139], [6.744, 3.781, 18.401], [1.63, 2.167, 11.886], [5.712, 3.332, 17.098], [9.902, 9.768, 15.793], [7.398, 0.85, 15.626], [2.734, 6.924, 14.929], [2.864, 2.704, 15.134], [4.493, 3.796, 13.744], [7.225, 8.126, 15.134], [4.426, 6.918, 11.943], [4.668, 2.566, 11.681], [1.173, 6.212, 13.711]]}, "run_times": ["melt and quench of 2 cells with the learned potential PET-MAD, 64 runs (167 atoms): 2,322 to 6,673 s each on 4 vCPUs (AMD EPYC, Intel Xeon).", "r²SCAN relaxation, 127 runs (167 atoms): 107 to 737 s each on 16 vCPUs (AMD EPYC, Intel Xeon).", "HSE06 single point, 4 runs (167 atoms): 471 to 529 s each on 16 vCPUs (AMD EPYC)."]}